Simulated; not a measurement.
{"formula": "UO2(HSO4)2", "space_group": "P2_1/c", "property": "refractive index and optical absorption", "method": {"name": "r²SCAN with spin–orbit coupling, by independent particles, with the shift that would give HSE06's gap without the coupling, and without excitons, local fields or phonons", "program": "dft", "known_error": "In our tests it missed 15 measured gaps of compounds of Tl, Pb or Bi by 0.4 eV on average, mostly too low, and eight refractive indices were 4% too high."}, "notes": ["Each transition is smeared by 0.1 eV, which limits how well an onset is placed.", "The onsets share the error of HSE06's gap.", "The remaining notes are on the crystal's structure and ground state.", "Where empty 5f levels set the gap, that in r²SCAN can be far narrower than a hybrid functional's, and we haven't tested it against measurement.", "With spin–orbit coupling a gap in r²SCAN is usually too narrow, so it needn't be nearer the real one than the gap without."], "caution": "Some of these results are doubtful; see the notes after them.", "values": {"refractive_index_at_long_wavelengths": 1.61, "electronic_permittivity": 2.6, "refractive_index_at_589_nm": 1.63, "refractive_index_at_589_nm_by_polarisation": {"nearly perpendicular to the ab plane": 1.6, "along b": 1.63, "at 3° from a": 1.66}, "birefringence_at_long_wavelengths": 0.057, "birefringence_at_589_nm": 0.055, "abbe_number": 48, "onset_of_direct_absorption_at_1_per_μm_eV": 4.43, "onset_above_band_gap_eV": 0.03, "onset_of_direct_absorption_at_10_per_μm_eV": 5.01, "direct_absorption_at_589_nm_per_μm": 0, "efficiency_of_an_ideal_solar_cell_0.5_μm_thick_by_direct_absorption_percent": 0.0}, "structure": {"cell": {"a": 7.944, "b": 8.185, "c": 13.395, "beta": 110.38}, "sites": [["U", "4e", 0.1822, 0.2205, 0.4175], ["H", "4e", 0.2414, 0.6983, 0.38], ["H", "4e", 0.4766, 0.5637, 0.2713], ["S", "4e", 0.0251, 0.1242, 0.133], ["S", "4e", 0.4644, 0.6013, 0.8394], ["O", "4e", -0.0071, 0.0456, 0.8385], ["O", "4e", 0.004, 0.5924, 0.1035], ["O", "4e", 0.1165, 0.222, 0.2276], ["O", "4e", 0.114, 0.1373, 0.0551], ["O", "4e", 0.1636, 0.6963, 0.4245], ["O", "4e", 0.3501, 0.0036, 0.3769], ["O", "4e", 0.3494, 0.0946, 0.5876], ["O", "4e", 0.367, 0.15, 0.937], ["O", "4e", 0.3908, 0.7337, 0.3178], ["O", "4e", 0.46, 0.5404, 0.7293]], "relaxed_in": "r²SCAN", "starting_structure": "a calculated one from the Materials Project"}, "ground_state": {"method": "r²SCAN", "program": "dft", "energy_above_hull_meV_per_atom": 0, "magnetic_order": "none"}, "notes_on_the_results": {"notes": ["Every transition is moved up by 1.96 eV, which without the coupling would make the least direct gap 4.86 eV, as in HSE06. The coupling narrows r²SCAN's least direct gap by 0.45 eV, to 2.46 eV, which the shift makes 4.41 eV. It narrows r²SCAN's band gap by 0.45 eV, and the same change turns the 4.84 eV in HSE06 into 4.40 eV.", "The polarisations' onsets lie close together: their spread, from where one reaches 1 per μm to where all do, is 0.05 eV.", "Up to 11 eV, the mean ε₂, smoothed by 0.1 eV, has peaks of 0.74 at 5.1 eV, 0.76 at 5.9 eV and 1.6 at 9.4 eV.", "Without the coupling, by the same functional and shift, absorption would reach 1 per μm at 4.86 eV, which is 0.02 eV above its band gap of 4.84 eV; the index at 589 nm would be 1.63; the Abbe number would be 47.6; a film's efficiency would be 0.0%.", "With an empty 5f shell, the real absorption can begin far under HSE06's gap. UO₃'s begins about 1 eV under it (Wei et al., Chem. Sci. 16, 6744, 2025), and uranyl salts absorb from 2.5 eV (Skrodzki et al., Sci. Rep. 8, 11629, 2018), though our HSE06 gives UO₂F₂ a gap of 5.0 eV. r²SCAN misplaces the f levels of uranium, so the transitions from or to them are unreliable.", "A uranyl group also absorbs light from about 2.5 eV (Skrodzki et al., 2018, Sci. Rep. 8, 11629), by an excitation within the group, which a band gap leaves out.", "HSE06's own gap with the coupling is 4.50 eV, where this spectrum takes 4.40.", "The remaining notes are on the crystal's structure and ground state.", "The ground state's band edges weren't searched for again with spin–orbit coupling, so its gap with that may be too wide."]}, "run_times": {"this_property": ["r²SCAN single point (60 atoms, 12 k-points): 11 s on 16 vCPUs (AMD EPYC).", "HSE06 single point with band energies (60 atoms, 12 k-points, bands at 8 k-points): 8.0 min on 32 vCPUs (AMD EPYC).", "r²SCAN+SOC single point with band energies (60 atoms, 12 k-points, with a search for the band edges over many further k-points): 48 s on 16 vCPUs (AMD EPYC).", "r²SCAN+SOC single point with independent-particle optics (60 atoms, 24 k-points, 192-point k-mesh for the optics, 448 empty bands): 3.8 h on 32 vCPUs (AMD EPYC).", "r²SCAN single point with independent-particle optics, 2 runs (60 atoms, 24 k-points, 400 bands): 71 s (12-point k-mesh for the optics, k·p interpolation between the k-points) and 2.8 min (192-point k-mesh for the optics) on 16 vCPUs (AMD EPYC).", "Together these used 126 vCPU-hours."]}}